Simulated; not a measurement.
{"material": "amorphous SiO₂/largely crystalline HfO₂ with an oxide layer of 75% Po and 25% Lu", "family": "dipole layers between amorphous silica and largely crystalline hafnia", "design": {"dopant": "Lu", "codopant": "Po", "share": 75}, "added_cations_1e14_per_cm2": {"Lu": 1.81, "Po": 5.44}, "method": "Learned potentials made this structure. NEP89 quenched the two films, and PET-MAD relaxed them, and then, with every mass set to 25 u, melted the middle of the stack at 5000 K, held it at 3200 K for 4.5 ps, cooled it to 1400 K in 9 ps and then to 100 K, and relaxed it. r²SCAN at 500 eV (PAW, Γ point, dipole correction) then relaxed it for up to 12 steps, towards 0.12 eV/Å. Atoms tagged 0 stayed where the potentials put them, and those tagged 2 moved as one body. The undoped stacks' and crystalline oxides' values were calculated beforehand in the DFT code, with the same PAW files. A threshold shift is the vacuum step of a blank, which is the same stack with a layer of HfO₂, less this stack's.", "check_against_measurements": "This method missed its check: for six elements, differences between mean shifts were 0.32 V off, where 0.25 was allowed and predicting no change gives 0.44. That supports a large change's direction, and not its size. The other quantities are unchecked. No measured shift was compared for Lu. No measured shift was compared for Po.", "limits": "There is no silicon channel, gate metal or fixed charge, and the layer was put at the interface by hand. The potentials have no explicit long-range electrostatics. PET-MAD's energies favour large dipoles more than r²SCAN's do, so it probably exaggerates differences between layers. The slab's free faces can set its gap. The melt's height is fixed by an assumed volume for each oxide, which the added thickness mostly repeats.", "note": "This is one small glass. Its step scatters from glass to glass by 0.6 to 1.2 V, depending on the layer, so only the mean of many is a prediction. A state's shares are as the DFT code divides it among the atoms, and another division would give other shares.", "zero_of_the_shifts": "The blank only adds HfO₂ to HfO₂, which should shift nothing, yet its vacuum step lies 0.26 ± 0.05 V from that of the stack with no layer, for an unknown cause. So the zero of these shifts is unsure by about that much, and those from the blank were mostly more negative than the measured ones.", "threshold_shift_of_all_cells_V": {"mean": -0.796, "standard_error": 0.071, "cells": 125, "mean_from_the_stack_with_no_layer": -0.527}, "r2SCAN": {"vacuum_step_hafnia_less_silica_eV": 0.219, "slab_gap_eV": 2.088, "highest_filled_state_shares": {"O": 0.95, "Si": 0.0, "Hf": 0.05, "Po": 0.0, "Lu": 0.0}, "lowest_empty_state_shares": {"O": 0.51, "Si": 0.05, "Hf": 0.0, "Po": 0.44, "Lu": 0.0}, "threshold_shift_V": -1.768, "largest_force_left_eV_per_angstrom": 0.265, "dopants": {"Lu": {"effective_coordination_number": 5.22, "oxygen_bond_angstrom": 2.195, "share_of_its_oxygens_on_Si": 0.4, "share_of_its_oxygens_on_Hf": 0.4}, "Po": {"effective_coordination_number": 3.57, "oxygen_bond_angstrom": 2.087, "share_of_its_oxygens_on_Si": 0.5, "share_of_its_oxygens_on_Hf": 0.22}}, "Si_O_Si_bridges": 42, "oxygens_on_one_Si": 13, "O_O_bonds": 0}, "structure_from_the_learned_potentials": {"cell_angstrom": [10.5, 10.5, 30.0], "elements": "O O Si O O O O O O O Si O O O Si Si O O Si Si O O Si Si O O Si O Si Si O Si Si Si Si Si O Si Si O Si O Si O O O O O Si O O O O O O Si O O O O O O O Si O O Si O O O O O Hf O O Hf O O O O O Hf Hf Hf O Hf O O O O Hf O O O Hf O O Hf Hf O O O O O O O Hf O O O Hf Hf Hf O O O O O O O O Hf O O O Hf Hf Hf O Hf O Hf O O Hf O O O O Hf Hf Hf O O Po O Po O O O O O O O O O Lu O Lu Po O O Po O O Po Po", "tags": "01011101001011010000100101111100011100000000010100001111011111011111100021121221221111222221221111221121121221112112212122112112122221121122122111111111111111111111111", "positions_angstrom": [[8.918, 8.432, 8.583], [2.973, 2.054, 14.388], [9.775, 1.052, 7.35], [7.899, 7.936, 10.945], [7.247, 9.201, 13.31], [5.783, 9.571, 11.187], [4.837, 8.443, 8.181], [6.886, 4.027, 13.884], [6.283, 1.078, 8.797], [0.777, 1.049, 6.762], [1.949, 9.617, 15.948], [5.702, 6.305, 5.753], [1.862, 3.493, 12.609], [4.79, 6.646, 10.137], [7.134, 6.383, 6.625], [1.592, 2.808, 14.071], [3.78, 4.45, 5.498], [2.109, 9.531, 5.637], [1.842, 8.138, 6.479], [5.511, 2.351, 8.152], [1.604, 0.236, 17.032], [2.535, 3.349, 7.452], [4.111, 5.93, 6.149], [9.503, 4.737, 10.465], [6.579, 3.515, 7.929], [3.718, 0.132, 12.554], [0.375, 1.77, 10.073], [4.068, 7.991, 12.242], [9.964, 1.062, 12.783], [9.263, 7.773, 10.031], [4.159, 5.885, 7.773], [8.142, 3.76, 7.651], [2.794, 3.078, 9.021], [3.896, 0.731, 14.109], [1.914, 4.669, 11.517], [6.784, 4.438, 12.331], [8.94, 2.442, 7.05], [2.239, 0.499, 6.336], [9.228, 8.556, 6.993], [8.087, 7.658, 6.223], [5.133, 6.892, 8.616], [8.111, 5.044, 6.626], [3.501, 2.99, 6.187], [4.367, 2.756, 9.22], [4.866, 2.257, 6.677], [10.308, 3.215, 10.549], [2.849, 6.98, 5.83], [5.715, 5.691, 12.296], [3.508, 9.333, 8.511], [3.264, 0.193, 7.617], [6.653, 6.576, 8.167], [2.259, 8.384, 8.048], [9.518, 6.209, 9.759], [1.043, 3.872, 15.162], [3.056, 5.716, 11.979], [4.227, 9.485, 11.542], [0.204, 7.961, 6.535], [2.332, 4.289, 9.999], [9.743, 9.961, 13.117], [10.164, 2.39, 18.536], [4.698, 6.2, 17.036], [6.796, 2.246, 18.877], [8.663, 4.085, 9.162], [7.281, 9.231, 11.683], [3.432, 9.603, 10.119], [8.324, 4.789, 11.718], [4.439, 6.488, 11.686], [1.864, 1.836, 9.495], [0.075, 8.411, 10.777], [9.102, 10.183, 6.741], [2.8, 1.732, 5.405], [9.939, 0.973, 8.97], [10.326, 7.954, 24.169], [5.138, 10.358, 20.952], [8.526, 10.384, 20.935], [6.826, 2.706, 24.171], [1.557, 5.02, 20.975], [1.579, 4.0, 24.543], [3.326, 1.231, 22.781], [5.104, 7.82, 20.676], [10.324, 9.206, 22.585], [3.326, 2.705, 24.169], [5.108, 1.069, 19.336], [10.34, 8.925, 20.455], [8.576, 7.857, 20.731], [8.574, 6.363, 19.264], [8.576, 1.561, 24.595], [3.326, 6.482, 22.783], [6.827, 6.481, 22.783], [8.575, 9.25, 24.543], [8.576, 5.369, 23.07], [8.35, 0.416, 15.511], [10.327, 6.484, 22.779], [1.575, 1.559, 24.593], [1.7, 0.87, 18.994], [5.08, 2.542, 20.74], [6.245, 3.127, 11.47], [10.34, 3.578, 20.485], [3.326, 7.955, 24.17], [5.076, 1.559, 24.594], [1.622, 10.32, 20.838], [8.852, 5.698, 17.254], [10.326, 1.232, 22.782], [0.658, 9.196, 14.985], [3.282, 7.436, 19.025], [5.077, 6.809, 24.595], [5.042, 6.317, 19.194], [6.825, 9.205, 22.586], [10.325, 3.956, 22.588], [0.394, 1.713, 13.913], [6.837, 8.918, 20.417], [8.542, 1.063, 19.257], [6.828, 7.954, 24.17], [1.562, 7.795, 20.794], [8.511, 5.09, 20.884], [5.072, 4.0, 24.544], [8.573, 4.001, 24.545], [3.462, 10.211, 18.988], [6.826, 1.232, 22.783], [8.403, 3.421, 15.96], [8.578, 6.809, 24.595], [5.076, 0.119, 23.07], [1.529, 5.666, 17.24], [1.508, 2.469, 20.462], [3.326, 3.955, 22.585], [3.29, 3.577, 20.442], [6.798, 3.705, 20.401], [1.575, 0.119, 23.068], [10.397, 4.935, 19.053], [5.076, 5.369, 23.071], [5.075, 9.249, 24.543], [8.575, 0.12, 23.07], [6.826, 3.954, 22.587], [1.214, 6.581, 14.007], [3.328, 8.871, 20.48], [1.574, 9.25, 24.541], [10.34, 7.455, 18.984], [8.586, 2.53, 20.67], [3.326, 9.204, 22.586], [10.326, 2.705, 24.171], [1.596, 6.299, 19.337], [1.575, 5.37, 23.071], [1.575, 6.809, 24.595], [6.758, 4.966, 18.81], [7.567, 1.846, 10.4], [3.334, 4.975, 19.1], [2.958, 6.341, 15.996], [3.398, 2.176, 18.848], [3.203, 10.042, 14.981], [0.327, 0.901, 11.424], [8.222, 6.319, 14.807], [8.078, 10.47, 10.977], [9.562, 7.479, 13.091], [6.858, 7.453, 18.907], [6.859, 10.275, 18.889], [0.389, 5.331, 11.56], [10.355, 4.007, 17.093], [8.546, 1.84, 12.732], [7.292, 1.979, 14.515], [0.862, 8.43, 12.764], [5.408, 1.118, 14.418], [10.256, 10.359, 19.033], [7.244, 5.103, 16.167], [5.168, 5.094, 20.909], [2.468, 8.208, 16.607], [8.72, 9.11, 14.835], [9.935, 5.539, 13.74]]}, "structure_after_r2SCAN": {"cell_angstrom": [10.5, 10.5, 30.0], "elements": "O O Si O O O O O O O Si O O O Si Si O O Si Si O O Si Si O O Si O Si Si O Si Si Si Si Si O Si Si O Si O Si O O O O O Si O O O O O O Si O O O O O O O Si O O Si O O O O O Hf O O Hf O O O O O Hf Hf Hf O Hf O O O O Hf O O O Hf O O Hf Hf O O O O O O O Hf O O O Hf Hf Hf O O O O O O O O Hf O O O Hf Hf Hf O Hf O Hf O O Hf O O O O Hf Hf Hf O O Po O Po O O O O O O O O O Lu O Lu Po O O Po O O Po Po", "tags": "01011101001011010000100101111100011100000000010100001111011111011111100021121221221111222221221111221121121221112112212122112112122221121122122111111111111111111111111", "positions_angstrom": [[8.918, 8.432, 8.583], [3.17, 1.93, 14.288], [9.775, 1.052, 7.35], [8.05, 7.849, 10.919], [7.269, 9.014, 13.242], [5.817, 9.246, 11.052], [4.837, 8.443, 8.181], [7.014, 3.852, 13.793], [6.283, 1.078, 8.797], [0.777, 1.049, 6.762], [2.155, 9.273, 15.793], [5.702, 6.305, 5.753], [1.892, 3.295, 12.505], [4.787, 6.582, 10.126], [7.134, 6.383, 6.625], [1.725, 2.559, 13.966], [3.78, 4.45, 5.498], [2.109, 9.531, 5.637], [1.842, 8.138, 6.479], [5.511, 2.351, 8.152], [1.82, -0.141, 16.903], [2.535, 3.349, 7.452], [4.111, 5.93, 6.149], [9.573, 4.708, 10.451], [6.579, 3.515, 7.929], [3.924, 0.064, 12.46], [0.416, 1.713, 10.073], [4.045, 7.868, 12.23], [10.101, 0.829, 12.756], [9.392, 7.715, 9.987], [4.159, 5.885, 7.773], [8.142, 3.76, 7.651], [2.794, 3.078, 9.021], [4.05, 0.568, 14.042], [1.949, 4.564, 11.518], [6.872, 4.332, 12.282], [8.94, 2.442, 7.05], [2.239, 0.499, 6.336], [9.228, 8.556, 6.993], [8.087, 7.658, 6.223], [5.133, 6.892, 8.616], [8.111, 5.044, 6.626], [3.501, 2.99, 6.187], [4.367, 2.756, 9.22], [4.866, 2.257, 6.677], [10.286, 3.129, 10.526], [2.849, 6.98, 5.83], [5.793, 5.585, 12.241], [3.508, 9.333, 8.511], [3.264, 0.193, 7.617], [6.653, 6.576, 8.167], [2.259, 8.384, 8.048], [9.643, 6.151, 9.677], [1.086, 3.571, 15.043], [3.14, 5.541, 12.012], [4.287, 9.34, 11.492], [0.204, 7.961, 6.535], [2.328, 4.288, 9.966], [9.839, 9.722, 13.03], [10.316, 1.846, 18.418], [4.952, 5.704, 16.898], [7.084, 1.614, 18.772], [8.663, 4.085, 9.162], [7.317, 9.09, 11.618], [3.43, 9.546, 10.117], [8.392, 4.746, 11.682], [4.485, 6.37, 11.68], [1.892, 1.815, 9.478], [0.204, 8.311, 10.725], [9.102, 10.183, 6.741], [2.8, 1.732, 5.405], [9.939, 0.973, 8.97], [10.626, 7.255, 24.058], [5.409, 9.667, 20.827], [8.833, 9.703, 20.813], [7.125, 2.007, 24.06], [1.863, 4.338, 20.862], [1.878, 3.301, 24.432], [3.626, 0.532, 22.671], [5.384, 7.148, 20.548], [10.624, 8.507, 22.474], [3.626, 2.006, 24.058], [5.401, 0.425, 19.24], [10.645, 8.331, 20.365], [8.876, 7.21, 20.669], [8.939, 5.78, 19.239], [8.876, 0.862, 24.485], [3.626, 5.783, 22.673], [7.127, 5.782, 22.672], [8.874, 8.55, 24.432], [8.876, 4.67, 22.96], [8.498, 0.175, 15.38], [10.627, 5.785, 22.669], [1.875, 0.86, 24.483], [2.017, 0.258, 18.906], [5.382, 1.874, 20.651], [6.37, 3.044, 11.351], [10.609, 2.937, 20.381], [3.626, 7.256, 24.06], [5.375, 0.86, 24.484], [1.923, 9.664, 20.726], [9.178, 5.249, 17.204], [10.625, 0.533, 22.672], [0.834, 8.872, 14.848], [3.553, 6.841, 18.87], [5.376, 6.11, 24.484], [5.288, 5.699, 19.094], [7.125, 8.506, 22.476], [10.625, 3.257, 22.478], [0.674, 1.325, 13.842], [7.126, 8.26, 20.328], [8.827, 0.438, 19.176], [7.127, 7.255, 24.059], [1.869, 7.148, 20.712], [8.785, 4.406, 20.75], [5.372, 3.301, 24.433], [8.872, 3.302, 24.434], [3.734, 9.589, 18.856], [7.126, 0.533, 22.673], [8.489, 3.064, 15.962], [8.878, 6.11, 24.485], [5.376, -0.58, 22.96], [1.785, 5.238, 17.142], [1.78, 1.827, 20.3], [3.625, 3.256, 22.474], [3.588, 2.942, 20.329], [7.085, 3.037, 20.292], [1.874, -0.58, 22.957], [10.696, 4.351, 18.973], [5.375, 4.67, 22.96], [5.375, 8.55, 24.433], [8.874, -0.579, 22.959], [7.125, 3.255, 22.476], [1.268, 6.288, 13.974], [3.618, 8.246, 20.37], [1.874, 8.551, 24.43], [10.648, 6.88, 18.91], [8.864, 1.861, 20.604], [3.626, 8.505, 22.475], [10.626, 2.006, 24.06], [1.891, 5.683, 19.278], [1.875, 4.671, 22.96], [1.874, 6.11, 24.485], [7.017, 4.304, 18.575], [7.644, 1.779, 10.32], [3.616, 4.356, 18.976], [3.19, 5.947, 15.946], [3.723, 1.565, 18.745], [3.326, 9.829, 14.793], [0.388, 0.754, 11.346], [8.429, 6.1, 14.919], [7.991, 10.437, 10.991], [9.644, 7.25, 13.026], [7.176, 6.791, 18.791], [7.142, 9.636, 18.823], [0.445, 5.23, 11.524], [10.523, 3.475, 17.019], [8.755, 1.711, 12.749], [7.435, 1.81, 14.486], [0.956, 8.115, 12.762], [5.552, 0.909, 14.418], [10.566, 9.774, 18.929], [7.428, 4.777, 16.374], [5.479, 4.419, 20.749], [2.777, 7.874, 16.385], [8.787, 8.877, 14.677], [9.945, 5.32, 13.782]]}, "run_times": ["melt and quench of 2 cells with the learned potential PET-MAD, 64 runs (167 atoms): 2,198 to 5,566 s each on 4 vCPUs (AMD EPYC, Intel Xeon).", "r²SCAN relaxation, 126 runs (167 atoms): 464 to 2,508 s each on 16 vCPUs (AMD EPYC, Intel Xeon).", "HSE06 single point, 4 runs (167 atoms): 649 to 1,400 s each on 16 vCPUs (AMD EPYC, Intel Xeon)."]}